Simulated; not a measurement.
{"formula": "CuCoGaF6", "space_group": "P-31c", "property": "lattice thermal conductivity", "of": {"temperature_K": 600}, "method": {"name": "the phonons' Boltzmann equation with three-phonon, four-phonon and isotope scattering but none by spins, and wave-like tunnelling between branches, on forces from r²SCAN+U", "program": "The DFT code, phono3py 4.13 and FourPhonon 1.3, with our own scripts for the force constants", "known_error": "In our tests near 300 K, some in PBEsol, crystals that were too anharmonic for this method or had imaginary modes came out at 0.3 to 4 times the measured value."}, "notes": ["The crystal is taken as perfectly ordered, and any mixing of its elements on one kind of site, as in a solid solution, would usually lower the conductivity, and greatly if their masses differ widely.", "The forces are those of the antiferromagnetic state that was calculated, at 0 K. Heat that the spins carry is left out, and so is their scattering of phonons. That scattering would lower the lattice's part, above all where the spins are disordered. In our test at 300 K, MnF₂, MnO and MnTe, and NiO and Fe₂O₃ with a U, came out at 0.7 to 1.4 times their measured conductivities, but Cr₂O₃ at 3.4 times.", "Wavevectors q are in the reciprocal axes of the conventional cell.", "The remaining notes are on the crystal's structure and ground state.", "In our tests on five chlorides and bromides, the gap in r²SCAN with a U was up to 1.5 eV too narrow. We have tested no fluoride, whose gap may be several eV too narrow.", "r²SCAN+U can choose the wrong magnetic order, or give one to a crystal that really has none."], "caution": "Some of these results are doubtful; see the notes after them.", "values": {"conductivity_W_per_m_K": null}, "structure": {"cell": {"a": 5.223, "c": 9.13}, "sites": [["Cu", "2b", 0, 0, 0], ["Co", "2c", "1/3", "2/3", 0.25], ["Ga", "2d", "2/3", "1/3", 0.25], ["F", "12i", 0.0212, 0.3667, 0.637]], "relaxed_in": "r²SCAN+U (U = 2.3 eV on Co)", "starting_structure": "a calculated one from the Alexandria database"}, "ground_state": {"method": "r²SCAN+U", "program": "dft", "energy_above_hull_meV_per_atom": 122, "magnetic_order": "antiferromagnetic", "kind_of_order_is_decided_in_this_method": false}, "notes_on_the_results": {"notes": ["The conductivity isn't settled, since in displacements as large as thermal motion's at 600 K the cubic forces are 30.2% of the harmonic ones, and we trust force constants of the lattice at rest only up to 30%. The fitted force constants give no imaginary phonon.", "Its phonons' widths are on average 16.3% of their frequencies, counting none as over 100%, where we trust this perturbation theory only up to 8%. Without four-phonon scattering, whose calculated rates are unsure once they are so high, the mean width would be 10.9%. The solution itself came to 1.01 W/(m K), as a mean over directions. That and the figures below may be far off, and count as no values. In our tests, crystals that were too anharmonic mostly came out at 0.4 to 0.9 times their measured conductivities, but CuI at 4 times. The force constants were fitted to the forces in 78 randomly displaced supercells, without the long-range forces of Born charges, for which the crystal's gap in r²SCAN+U is too narrow.", "By direction, the solution came to 1.19 W/(m K) in the plane of a and b, and 0.64 along c.", "The heat capacity is 3.32 MJ/(m³ K). In displacements as large as classical thermal motion's, the cubic forces are 30% of the harmonic ones. The strongest bonds set that figure, which says little of a loosely held atom. Over all the modes, most of which carry little heat, the phonons' widths are on average 16.3% of their frequencies, and would be 10.9% without four-phonon scattering. Four-phonon collisions make 33% of the scattering of those that carry the heat.", "Half of the heat is carried by phonons below 64 cm⁻¹, and nine tenths below 316, in a spectrum that reaches 508. Half is carried by free paths of over 1.2 nm, in modes that hold 3.4% of the heat capacity. Half is carried by phonons that are faster than 1.8 km/s, and half by those that live longer than 0.55 ps. These medians follow whichever modes still carry the heat, so more scattering can raise them.", "By frequency, in steps of 50 cm⁻¹ from zero, the shares of the heat are 39, 25, 8, 5, 10, 2, 2 and 4%, with 5% above 400. By branch, counted from the lowest at each wavevector, the first 6 carry 11, 15, 11, 12, 12 and 3%, and the other 48 together 37%.", "These are the 8 modes with the largest shares of the heat on this mesh of 405 wavevectors, each with its number of equivalent wavevectors, its frequency, speed and lifetime, and their joint share: branch 5 at q = (1/9, 0, 1/5), ×12, 46 cm⁻¹, 4.5 km/s, 1.0 ps, 5.1%; branch 4 at q = (1/9, 0, 0), ×6, 42 cm⁻¹, 4.9 km/s, 0.76 ps, 2.6%; branch 2 at q = (1/9, 1/9, 0), ×6, 32 cm⁻¹, 2.3 km/s, 3.2 ps, 1.6%; branch 2 at q = (1/9, 0, 1/5), ×12, 21 cm⁻¹, 2.2 km/s, 1.6 ps, 1.6%; branch 2 at q = (2/9, −1/9, 1/5), ×6, 34 cm⁻¹, 2.2 km/s, 3.4 ps, 1.5%; branch 2 at q = (1/9, 0, 0), ×6, 18 cm⁻¹, 2.2 km/s, 2.2 ps, 1.4%; branch 3 at q = (1/9, 0, 2/5), ×12, 33 cm⁻¹, 2.2 km/s, 1.3 ps, 1.2%; branch 2 at q = (2/9, 1/9, 0), ×12, 47 cm⁻¹, 2.2 km/s, 1.6 ps, 1.2%. The modes nearest Γ also stand for the longer waves that the mesh misses, so their shares, and those of the lowest frequencies, depend on the mesh. The four-phonon rates are sampled at random, so the lifetime and share of a mode that is scattered mostly that way can be far off.", "It would be 25% higher without four-phonon scattering, the same with one isotope of each element, and 2% lower by relaxation times, which treat every collision as resisting the flow. Tunnelling between modes gives 59% of it, or 0.60 W/(m K), which is left out of the shares of the heat above. Our own correction for the longest sound waves, which phono3py's mesh samples poorly, gives 3% of the conductivity. In grains of 100 nm, whose walls scatter every phonon, it is 1.00 W/(m K), or 99% as much. That includes 0.60 W/(m K) of tunnelling, which was calculated again with the walls' scattering added to the modes' widths. Of the heat in those grains, tunnelling aside, half is carried below 64 cm⁻¹ and nine tenths below 318, and the lowest three branches carry 36%. With tunnelling, the conductivity within such a grain is 1.18 W/(m K) along a, 1.18 along b and 0.63 along c. Tunnelling isn't calculated again for the mean values without four-phonon scattering and with one isotope of each element, but is held at 0.60 W/(m K).", "By the fitted force constants, the lowest optical mode at Γ is 16 cm⁻¹, moving the atoms mostly perpendicular to c, with 49% of its kinetic energy on F, 27% on Ga and 24% on Co; and the lowest mode of the waves that double the cell, at A, is 14 cm⁻¹, moving the atoms mostly perpendicular to c, with 42% of its kinetic energy on F, 24% on Ga, 21% on Co and 13% on Cu. Under 40 cm⁻¹ the fit can be off by tens of cm⁻¹, and can hide a weak instability. A mode can be low because its atoms are heavy, so these shares needn't show which atom is held most loosely.", "At 600 K its phonons are strongly damped. Heat then also shifts their frequencies, which is left out, and can change the value by a third or more.", "In its harmonic spectrum, by frozen waves, a mode at Γ or on the zone's boundary is too soft, beside the calculation's noise, to be sure of its frequency or that it's real.", "The remaining notes are on the crystal's structure and ground state.", "The magnetic order is undecided, since the lowest states are too close to rank with confidence."]}, "run_times": {"this_property": ["Drawing of randomly displaced supercells: 2 s on 4 vCPUs (AMD EPYC).", "r²SCAN+U single point, 82 runs (spin-polarised): from 58 s (54 atoms, 30 k-points) to 31 min (90 atoms, 30 k-points) on 16 vCPUs, summing to 6.2 h.", "phono3py and FourPhonon, phonon Boltzmann transport with three-phonon scattering and randomly sampled four-phonon processes, after a fit of force constants to given forces (18 atoms, 405 three-phonon q-points): 3.5 min on 16 vCPUs (AMD EPYC).", "Together these used 100 vCPU-hours."]}}